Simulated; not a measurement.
{"formula": "ZnSeO4", "space_group": "Cmcm", "property": "relaxed structure and formation energy", "method": {"name": "r²SCAN", "program": "dft", "known_error": "On oxides and halides in our tests, it missed measured formation enthalpies by 0.07 eV per atom and volumes by 1% on average. Its competing phases and elements may have used any of our builds. Put on one zero, their energies agreed within 0.13 meV per atom in nine of ten, but about one magnetic run in fifty ended in another state."}, "notes": ["A learned potential took the relaxation's first steps, and DFT finished it. No distortion of lower symmetry was looked for, except any that an order of spins or orbitals brings, so the crystal may be unstable against one.", "The hull is built from a list of measured and predicted phases of these elements, in the same method. Most of those were relaxed by a learned potential and then loosely by DFT, which in a few left the potential's cell as it was.", "A label such as O1 counts that element's sites, in the structure's order.", "The formation energy is relative to hcp Zn, trigonal Se and O₂ molecules.", "The relaxed crystal is itself among the listed phases, one from the Materials Project.", "The gap in r²SCAN is typically 20 to 30% too narrow, by our tests."], "structure": {"cell": {"a": 5.482, "b": 8.143, "c": 6.526}, "sites": [["Zn", "4a", 0, 0, 0], ["Se", "4c", 0, 0.3509, 0.25], ["O", "8f", 0, 0.2437, 0.0391], ["O", "8g", 0.2456, 0.4723, 0.25]], "relaxed_in": "r²SCAN", "before_relaxation": {"source": "a calculated one from the Open Quantum Materials Database", "space_group": "Cmcm", "cell": {"a": 5.499, "b": 8.053, "c": 6.52}, "sites": [["Zn", "4a", 0, 0, 0], ["Se", "4c", 0, 0.3567, 0.25], ["O", "8f", 0, 0.2506, 0.0329], ["O", "8g", 0.2486, 0.4815, 0.25]]}}, "values": {"formation_energy_eV_per_atom": -1.033, "energy_above_hull_meV_per_atom": 0, "cohesive_energy_eV_per_atom": 3.59, "band_gap_eV": 2.89, "gap_is_direct": false, "least_direct_gap_eV": 3.28, "density_g_per_cm3": 4.75, "volume_Å3_per_atom": 12.14, "magnetic_order": "none", "dimensions_of_bonding": 3, "is_polar": false, "nearest_neighbours_Å": {"Se–O": 1.63, "Zn–O": 2.0}, "neighbours": {"Zn": "6 O (2 at 2.00 and 4 at 2.16 Å) [ZnO₆ octahedron, angles 80 to 100°]", "Se": "4 O (2 at 1.63 and 2 at 1.67 Å) [SeO₄ tetrahedron, angles 107 to 115°]", "O1": "1 Se at 1.63 Å and 1 Zn at 2.00 Å (Se–O–Zn 130°)", "O2": "1 Se at 1.67 Å and 2 Zn at 2.16 Å"}, "shortest_distances_of_other_pairs_Å": {"Zn–Zn": 3.26}, "lowest_mixture_of_other_formulas": [{"formula": "ZnSeO3", "space_group": "Pbca", "share_of_atoms": 0.833, "formation_energy_eV_per_atom": -1.193, "structure_is_from": "the Materials Project"}, {"formula": "O2", "space_group": "C2/m", "share_of_atoms": 0.167, "formation_energy_eV_per_atom": -0.028, "structure_is_from": "the Materials Project"}], "energy_above_that_mixture_meV_per_atom": -34}, "measured": ["Measured on ZnSeO4 (phase not stated): formation enthalpy -664.73 kJ/mol (298.15 K, solution calorimetry).", "Measured on ZnSeO4 (phase not stated): formation enthalpy -674 kJ/mol.", "Measured on ZnSeO4 (phase not stated): formation enthalpy -664.73 kJ/mol, or -1.1482 eV/atom (298.15 K, solution calorimetry)."], "notes_on_the_results": {"notes": ["Through its 6 O, Zn shares edges with 2 Zn, and corners with 6 Se. Through its 4 O, Se shares corners with 6 Zn.", "Another structure of this formula, one from the Materials Project in space group Pnma, lies 2 meV per atom below the crystal, which counts as a tie, and its volume is about 3% larger.", "No moments survive from a start with parallel spins.", "The band gap is indirect, from the zone-boundary point k = (0, 1, 0) to Γ. The least direct gap lies at Γ. Here k is in the reciprocal axes of the conventional cell."]}, "run_times": {"relaxation_and_ground_state": ["The learned potential PET-MAD, first guess at the structure, which DFT may not use (12 atoms): 9 s on 4 vCPUs (AMD EPYC).", "r²SCAN single point, 2 runs (12 atoms): 9 s (60 k-points, spin-polarised) and 14 s (320 k-points) on 4 vCPUs (AMD EPYC).", "r²SCAN relaxation (12 atoms, 60 k-points, 5 steps): 11 s on 4 vCPUs (AMD EPYC).", "r²SCAN single point with band energies, 2 runs (12 atoms, 60 k-points): 6 s (bands at 8 k-points) and 10 s (bands at 91 k-points) on 4 vCPUs (AMD EPYC).", "Together these used 3.9 vCPU-minutes."]}}